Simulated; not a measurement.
{"formula": "Y5Sc", "space_group": "Cm", "property": "plasma frequency and Fermi velocity", "method": {"name": "r²SCAN", "program": "The DFT code and BoltzTraP2 26.3.1", "known_error": "In our tests on 28 metals, its plasma frequencies missed the measured ones by 13% in the median and were mostly too high, most of all in the magnets Fe and FeSn, at 1.7 and 2.6 times the measured."}, "notes": ["BoltzTraP2 interpolated the bands from 845 irreducible k-points. The sums over the Fermi surface are at 300 K, without spin–orbit coupling. The plasma frequency is Drude's, unscreened. All electrons are taken to have one mean free path λ, which isn't calculated. Correlations that make electrons heavier are left out.", "These are the figures of the magnetic order that is given, and can change much with that order.", "The remaining notes are on the crystal's structure and ground state.", "r²SCAN can give a metal moments that are too large, or that the real one lacks, and can choose the wrong order."], "caution": "The crystal's structure or ground state is in some doubt; see the notes after the results.", "structure": {"cell": {"a": 13.143, "b": 3.591, "c": 8.481, "beta": 104.87}, "sites": [["Y", "2a", 0, 0, 0], ["Y", "2a", 0.0523, 0, 0.6166], ["Y", "2a", 0.3264, 0, 0.6754], ["Y", "2a", 0.3813, 0, 0.2729], ["Y", "2a", 0.6615, 0, 0.3333], ["Sc", "2a", 0.7191, 0, 0.949]], "relaxed_in": "r²SCAN", "starting_structure": "a calculated one from the Alexandria database"}, "values": {"plasma_frequency_eV": 2.62, "rms_fermi_velocity_1e5_m_per_s": 3.13, "resistivity_times_mean_free_path_1e-16_ohm_m2": 23.9, "lowest_plasma_frequency_eV": 2.31, "highest_plasma_frequency_eV": 2.93, "resistivity_times_mean_free_path_along_best_axis_1e-16_ohm_m2": 19.9, "resistivity_times_mean_free_path_along_worst_axis_1e-16_ohm_m2": 29.7, "spin_polarisation_of_current_percent": 15}, "ground_state": {"method": "r²SCAN", "program": "dft", "energy_above_hull_meV_per_atom": 24, "magnetic_order": "ferromagnetic", "kind_of_order_is_decided_in_this_method": false}, "notes_on_the_results": {"notes": ["The plasma frequency is 2.93 eV at 3° from [10−1], 2.57 along b and 2.31 at 25° from the normal to the ab plane, with a root mean square of 2.62.", "The resistivity times λ is 19.9 × 10⁻¹⁶ Ω m² at 4° from [10−1], 23.9 along b and 29.7 at 24° from the normal to the ab plane, with a harmonic mean of 23.9.", "The mean plasma frequency is 1.98 eV for the majority spin and 1.71 eV for the minority spin, which add in squares. In these sums the two spins have 0.41 and 0.45 states per eV and atom, with root-mean-square velocities of 3.43 and 2.83 × 10⁵ m/s. With one relaxation time, the current's spin polarisation is 15%, in favour of the majority spin.", "The remaining notes are on the crystal's structure and ground state.", "The magnetic order is undecided, since the lowest states are too close to rank with confidence."]}, "run_times": {"this_property": ["r²SCAN single point with band energies, 5 runs (6 atoms, 480 k-points, spin-polarised): from 36 s (bands at 320 k-points) to 62 s (bands at 845 k-points) on 16 vCPUs (AMD EPYC), summing to 3.7 min.", "BoltzTraP2, band interpolation and Boltzmann transport, 3 runs (6 atoms): from 4 s (12 bands, 138 irreducible k-points) to 6 s (13 bands, 845 irreducible k-points) on 4 vCPUs (Intel Xeon), summing to 15 s.", "Together these used 60 vCPU-minutes."]}}